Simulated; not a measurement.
{"compound": "C4ClF10Sb", "formula": "C4ClF10Sb", "g_per_mol": 395.2, "smiles": "FC(F)(F)[C](F)(F)[Sb]([Cl])[C](F)(F)C(F)(F)F", "crystal": "The start is a measured structure (at 100 K, Krieft et al., 2024, doi:10.1039/d4dt02268h; COD 7717015). As it's used here, it's in P2_1/c and is made of molecules, with 4 C4ClF10Sb in a primitive cell.", "method": "Plane-wave PAW DFT in VASP 6.6.1, at 520 eV, without spin–orbit coupling. rev-vdW-DF2 relaxed the crystal, with its cell and in its starting symmetry unless a mode at Γ proved clearly unstable, and the free molecule. r²SCAN-D4, r²SCAN+rVV10 and, in all but the dearest crystals, PBE0-D4 are single points on those structures. The compound is taken to stay this crystal and to evaporate whole: melting, other crystal forms, the loss of a ligand and decomposition weren't calculated, so a value doesn't show that it can be sublimed. Each molecule is in a cube that keeps it over 9 Å from its images, with a dipole correction. The crystal's k-mesh is 2×2×2 for its energies, in a primitive cell of 9.5×9.8×10.6 Å. PBE0's exact exchange is cut off at 7 Å in both phases. No larger or smaller molecule was tried in the vapour. Every method shares rev-vdW-DF2's harmonic vibrations. The crystal has no thermal expansion or disorder, which overstates the entropy of sublimation and the pressure. The gas is ideal, with one conformer and any mirror image. Above its melting point the real pressure is the liquid's, which is lower. The vibrations come from finite differences, of 0.007 Å in the gas and 0.007 Å in the crystal, in a cell of 128 atoms at one k-point, with Phonopy and no dipole–dipole correction. Imaginary modes count as real, and none as under 8 cm⁻¹. By our own approximation, each group that can turn has a weak further spring, so that its entropy tends to a free rotor's and doesn't grow without limit.", "known_errors": ["In a check against measurements, rev-vdW-DF2 met our marks for enthalpies and temperatures, but missed our mark for changes between like compounds. They're mostly halides, carbonyls, cyclopentadienyls and β-diketonates, with no amide or alkoxide. Some vibrations, single points and gases' shapes were redone after its first scores.", "On 69 measured crystals the enthalpy's mean error was 13% in rev-vdW-DF2, 13% in r²SCAN-D4, 19% in r²SCAN+rVV10 and 11% in PBE0-D4, with biases of +8%, +3%, +17% and +3%. Part of that is the measurements', as two of one compound differ by 13% on average, in the 39 that have several. In rev-vdW-DF2 the change between 92 like pairs was off by 14 kJ/mol (81% of its mean size), with the right sign in 40 of the 53 changes of 10 kJ/mol or more.", "On 29, the kelvins at which a measured pressure is reached were off by 8%, 12%, 8% and 12%, in that order of methods, and the pressures by a mean 1.0, 1.6, 1.0 and 1.7 powers of ten. For the 16 metal-organics, hypothetical packings included, log10 of the calculated pressure over the measured one averaged +1.2, +1.9, +0.1 and +2.4, and 9 M(acac)3's entropies of sublimation were 12 to 20% too high, which r²SCAN+rVV10's high enthalpies offset.", "Hypothetical packings were off by 24% in 25 enthalpies and 15% in 6 temperatures, in rev-vdW-DF2. The worst temperature, ZrBr4's, was off by -44%.", "A second DFT program, our DFT code, repeated 44 early crystals' static energies on the same structures. It differed by a mean 1.5% in r²SCAN+rVV10, but was always lower in rev-vdW-DF2: by 4 to 7% for compounds with carbon, and by up to 18% for halides.", "In small crystals, 680 eV (six tested) or finer grids (five) moved the static energies by 0.6% at most. Another 3 Å on the least vacuum and the mesh's least repeat (eleven) moved them by up to 0.3%, or 2% in SbI3. A larger cell for the vibrations moved six crystals' entropies by up to 1.6%, and their lowest optical modes by up to 7%, but in 39 whose first cell had forces of over 0.04 eV/Å it moved the entropy by up to 6%, and in 17 of those a low mode by 10 to 58%. ", "For a random 30 early molecules of over 35 atoms, a longer search of the gas's shapes, from another seed, gained at most 0.6 kJ/mol (0.3% of the static energy). "], "spin": {"net_unpaired_electrons": "0", "about": "No other spin of the crystal's own molecule was calculated."}, "sublimation": [{"change": "C4ClF10Sb, crystal → C4ClF10Sb, gas", "static_energy_kJ_per_mol": {"rev-vdW-DF2": 78.2, "r²SCAN-D4": 73.1, "r²SCAN+rVV10": 90.0, "PBE0-D4": 65.1, "range": "24.9 kJ/mol, 33% of their mean size"}, "enthalpy_at_298_K_kJ_per_mol": {"rev-vdW-DF2": 73.6, "r²SCAN-D4": 68.5, "r²SCAN+rVV10": 85.4, "PBE0-D4": 60.5, "range": "24.9 kJ/mol, 35% of their mean size"}, "entropy_at_298_K_and_1_bar_J_per_mol_K": 223, "zero_point_change_kJ_per_mol": -2.1}], "vapour_pressure_over_the_crystal": {"°C": [-50, 0, 25, 50], "log10_Pa": {"r²SCAN-D4": [3.5, 4.6, 5.6], "r²SCAN+rVV10": [-3.4, 0.3, 1.7, 2.8], "PBE0-D4": [2.5, 5.1, 6.1, 6.9]}, "K_at_which_it_is_133_Pa_(1_Torr)": {"rev-vdW-DF2": 265, "r²SCAN-D4": 247, "r²SCAN+rVV10": 307, "PBE0-D4": 218, "range": "89 K, 34% of their mean size"}}, "parts_of_the_first_static_energy_kJ_per_mol": {"parting_the_rigid_molecules_in_rev-vdW-DF2": 94.3, "their_relaxing_in_the_gas_in_rev-vdW-DF2": -16.2, "the_D4_term_of_r²SCAN-D4": 40.4, "the_D4_term_of_PBE0-D4": 71.9}, "in_rev-vdW-DF2": {"mean_bonds_Å": {"measured": {"Sb–Cl": 2.356, "Sb–C": 2.247}, "relaxed_crystal": {"Sb–Cl": 2.481, "Sb–C": 2.302}, "gas": {"Sb–Cl": 2.351, "Sb–C": 2.281}}, "crystal": {"density_g_per_cm3": 2.75, "short_contacts_between_molecules_Å": {"Sb···Cl": 2.97, "Sb···F": 3.22, "F···F": 2.71}, "lowest_optical_modes_at_Γ_cm-1": "16 24 29 30 31 32 32 35 38 39 42 43", "space_group": "P2_1/c", "hall_symbol": "-P 2ybc", "cell_Å_and_degrees": [9.801, 10.64, 9.464, 90.0, 104.722, 90.0], "fractional_sites": "Sb 0.1838 0.7207 0.2757; Cl 0.1796 0.6251 0.0355; F 0.5826 0.9276 0.2949; F 0.5015 0.8420 0.4690; F 0.5228 0.7274 0.2820; F 0.8360 0.7669 0.2822; F 0.8456 0.6758 0.0762; F 0.7484 0.8628 0.0725; F 0.3029 0.9907 0.2868; F 0.3347 0.8877 0.0945; F 0.0098 0.8741 0.0202; F 0.0027 0.9602 0.2319; C 0.4893 0.8438 0.3229; C 0.8542 0.7875 0.1468; C 0.3364 0.8757 0.2401; C 0.0000 0.8475 0.1594"}, "gas": {"C4ClF10Sb": {"search": "The learned potential OrbMol-v2 relaxed 24 shaken starts, with any groups turned, and no other isomer tried. DFT relaxed the shape that it has in the crystal's start, and the potential's lowest. They ended within 0.3 kJ/mol.", "dipole_D": 2.34, "symmetry_within_0.3_Å": {"symmetry_number": 1, "is_chiral": true}, "lowest_modes_cm-1": "20 22 47 50 64 82 101 104 106 182 195 207", "structure_Å": "Sb 0.683 -0.162 -0.554; Cl 1.085 -1.994 0.864; F -1.370 -1.590 -2.744; F -1.641 -2.806 -0.930; F -3.334 -1.670 -1.750; F 1.986 2.783 0.399; F 2.588 1.238 1.848; F 1.401 2.968 2.513; F -2.034 0.697 -1.325; F -2.192 -0.526 0.530; F -0.097 0.659 2.311; F -0.658 2.189 0.795; C -2.000 -1.650 -1.535; C 1.588 2.092 1.504; C -1.572 -0.439 -0.684; C 0.316 1.291 1.174"}}}, "doubts": ["Some of these results are doubtful; see the notes after them."], "notes_on_the_results": {"doubts": ["In the relaxed crystal Sb–Cl is over 4% from the measured length, so the spin, the functional or the measured structure may be wrong."]}, "run_times": ["r²SCAN single point on a molecule, to choose its spin, in VASP (16 atoms): 67 s on 16 vCPUs (AMD EPYC).", "rev-vdW-DF2 relaxation of a crystal and its cell in VASP (64 atoms): 761 s on 16 vCPUs (AMD EPYC).", "rev-vdW-DF2 force constants of a crystal by finite differences in VASP, 2 runs (128 atoms): 4,799 to 6,370 s each on 16 vCPUs (AMD EPYC, Intel Xeon).", "phonons and free energies from the force constants, in Phonopy (64 atoms): 2 s on 4 vCPUs (AMD EPYC).", "single points on a crystal, up to r²SCAN+rVV10, in VASP (64 atoms): 360 s on 16 vCPUs (AMD EPYC).", "single points on a crystal, up to PBE0, in VASP (64 atoms): 3,399 s on 16 vCPUs (Intel Xeon).", "rev-vdW-DF2 single point on a molecule in its crystal's shape, in VASP (16 atoms): 73 s on 16 vCPUs (Intel Xeon).", "a search of a molecule's shapes, with the learned potential OrbMol-v2 (16 atoms): 28 s on 8 vCPUs (Intel Xeon).", "rev-vdW-DF2 relaxation of a molecule in VASP, 2 runs (16 atoms): 337 to 408 s each on 16 vCPUs (Intel Xeon).", "rev-vdW-DF2 force constants of a molecule by finite differences in VASP, 2 runs (16 atoms): 1,825 to 1,947 s each on 16 vCPUs (AMD EPYC, Intel Xeon).", "single points on a molecule, up to r²SCAN+rVV10, in VASP (16 atoms): 216 s on 16 vCPUs (Intel Xeon).", "single points on a molecule, up to PBE0, in VASP (16 atoms): 173 s on 16 vCPUs (Intel Xeon)."]}